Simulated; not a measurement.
{"formula": "HgCrO4", "space_group": "Cmcm", "property": "lattice thermal conductivity", "of": {"temperature_K": 300}, "method": {"name": "the phonons' Boltzmann equation with three-phonon, four-phonon and isotope scattering, and wave-like tunnelling between branches, on forces from r²SCAN", "program": "The DFT code, phono3py 4.13 and FourPhonon 1.3, with our own scripts for the force constants", "known_error": "In our test of r²SCAN near 300 K on 7 crystals with such strongly damped phonons, it was typically a factor of 1.4 from the measured value, and mostly too low."}, "notes": ["The crystal is taken as perfectly ordered, and any mixing of its elements on one kind of site, as in a solid solution, would usually lower the conductivity, and greatly if their masses differ widely.", "The conductivity is a mean over directions, for the perfect lattice as it is at 0 K, whether or not that survives to this temperature.", "The force constants were fitted to the forces in 118 randomly displaced supercells, with Born charges found by perturbation theory with r²SCAN.", "The strongest bonds set the cubic forces' share, which says little of a loosely held atom.", "The carriers' medians are weighted by the heat that each mode carries, and that of the free path needn't be the product of the other two. These medians follow whichever modes still carry the heat, so more scattering can raise them.", "Branches are counted from the lowest at each wavevector.", "The phonons' mesh has 630 wavevectors, and a listed mode's share of the heat is that of all its equivalent wavevectors together. The modes nearest Γ also stand for the longer waves that the mesh misses, so their shares, and those of the lowest frequencies, depend on the mesh. The four-phonon rates are sampled at random, so the lifetime and share of a mode that is scattered mostly that way can be far off.", "Tunnelling between branches is in the conductivity, and is left out of the shares of the heat and of the medians.", "Wavevectors q are in the reciprocal axes of the conventional cell. After ≡ comes the shortest equivalent one.", "The values leave out spin–orbit coupling.", "The remaining notes are on the crystal's structure and ground state.", "The gap in r²SCAN is typically 20 to 30% too narrow, by our tests."], "caution": "Some of these results are doubtful; see the notes after them.", "values": {"conductivity_W_per_m_K": 1.5, "conductivity_by_axis_W_per_m_K": {"a": 2.0, "b": 1.1, "c": 1.3}, "isotopically_pure_conductivity_W_per_m_K": 1.5, "conductivity_in_100_nm_grains_W_per_m_K": 1.4, "conductivity_by_axis_within_one_100_nm_grain_W_per_m_K": {"a": 1.9, "b": 1.0, "c": 1.2}, "frequency_below_which_heat_is_carried_in_100_nm_grains_cm-1": {"50%": 51, "90%": 350}, "percent_of_heat_by_the_lowest_three_branches_in_100_nm_grains": 52, "lattice_thermal_diffusivity_mm2_per_s": 0.7, "isochoric_heat_capacity_MJ_per_m3_K": 2.1, "heat_carriers": {"median_free_path_nm": 3.9, "median_speed_km_per_s": 1.6, "median_lifetime_ps": 2.7, "percent_of_heat_capacity_that_carries_half_the_heat": 3.9}, "frequency_below_which_heat_is_carried_cm-1": {"50%": 44, "90%": 331}, "percent_of_heat_by_frequency_cm-1": {"0 to 50": 54, "50 to 100": 19, "100 to 150": 8, "150 to 200": 6, "200 to 250": 3, "250 to 300": 0, "300 to 350": 2, "350 to 400": 3, "400 to 450": 2, "over 450": 4}, "percent_of_heat_by_branch": {"1": 13, "2": 24, "3": 19, "4": 4, "5": 8, "6": 3, "7 to 36": 30}, "modes_that_carry_the_most_heat": [{"branch": 3, "at": "q = (1/9, 1/5, 0)", "equivalent_wavevectors": 4, "frequency_cm-1": 36, "speed_km_per_s": 3.9, "lifetime_ps": 7.5, "percent_of_heat": 2.5}, {"branch": 3, "at": "q = (1/9, 0, 0)", "equivalent_wavevectors": 2, "frequency_cm-1": 29, "speed_km_per_s": 4.4, "lifetime_ps": 8.9, "percent_of_heat": 1.9}, {"branch": 2, "at": "q = (1/9, 0, 0)", "equivalent_wavevectors": 2, "frequency_cm-1": 10, "speed_km_per_s": 1.5, "lifetime_ps": 67, "percent_of_heat": 1.7}, {"branch": 3, "at": "q = (0, 1/5, 0)", "equivalent_wavevectors": 2, "frequency_cm-1": 21, "speed_km_per_s": 2.7, "lifetime_ps": 17, "percent_of_heat": 1.7}, {"branch": 3, "at": "q = (0, 0, 1/7)", "equivalent_wavevectors": 2, "frequency_cm-1": 23, "speed_km_per_s": 3.3, "lifetime_ps": 13, "percent_of_heat": 1.6}, {"branch": 2, "at": "q = (1/9, 0, 1/7)", "equivalent_wavevectors": 4, "frequency_cm-1": 16, "speed_km_per_s": 1.7, "lifetime_ps": 25, "percent_of_heat": 1.6}, {"branch": 2, "at": "q = (0, 0, 1/7)", "equivalent_wavevectors": 2, "frequency_cm-1": 11, "speed_km_per_s": 1.6, "lifetime_ps": 50, "percent_of_heat": 1.5}, {"branch": 2, "at": "q = (1/9, 1/5, 1/7)", "equivalent_wavevectors": 8, "frequency_cm-1": 20, "speed_km_per_s": 1.6, "lifetime_ps": 15, "percent_of_heat": 1.4}], "heat_capacity_weighted_anharmonic_linewidth_percent_of_frequency": 7.7, "cubic_forces_at_classical_thermal_displacements_percent_of_harmonic": 15, "four_phonon_percent_of_heat_carrying_phonons_scattering": 27, "tunnelling_percent_of_conductivity": 26}, "structure": {"cell": {"a": 5.734, "b": 8.803, "c": 7.135}, "sites": [["Hg", "4a", 0, 0, 0], ["Cr", "4c", 0, 0.3624, 0.25], ["O", "8f", 0, 0.2583, 0.0637], ["O", "8g", 0.2403, 0.4716, 0.25]], "relaxed_in": "r²SCAN", "starting_structure": "a calculated one from the Materials Project"}, "ground_state": {"method": "r²SCAN", "program": "dft", "energy_above_hull_meV_per_atom": 0, "magnetic_order": "none"}, "notes_on_the_results": {"notes": ["The conductivity would be 31% higher without four-phonon scattering, and unchanged in the relaxation-time approximation.", "Our own correction for the longest sound waves, which phono3py's mesh samples poorly, gives 6% of the conductivity.", "The grains' walls are taken to scatter every phonon. The conductivity in grains includes 0.39 W/(m K) of tunnelling, which was calculated again with the walls' scattering added to the modes' widths. The values by axis within one grain include tunnelling.", "Tunnelling isn't calculated again for the mean values without four-phonon scattering and with one isotope of each element, but is held at 0.39 W/(m K).", "By the fitted force constants, the lowest optical mode at Γ is 50 cm⁻¹, moving the atoms mostly along a, with 95% of its kinetic energy on Hg; and the lowest mode of the waves that double the cell, at the zone-boundary point q = (1, 0, 0) ≡ (0, 1, 0), is 29 cm⁻¹, with 86% of its kinetic energy on Hg. Under 40 cm⁻¹ the fit can be off by tens of cm⁻¹, and can hide a weak instability. A mode can be low because its atoms are heavy, so these shares needn't show which atom is held most loosely.", "At 300 K its phonons are strongly damped. Heat then also shifts their frequencies, which is left out, and can change the value by a third or more.", "A separate calculation of its harmonic spectrum, by frozen waves, found no imaginary mode at its own wavevectors."]}, "run_times": {"this_property": ["Drawing of randomly displaced supercells: 3 s on 4 vCPUs (AMD EPYC).", "r²SCAN single point, 102 runs: from 6 s (48 atoms, 2×2×2 k-mesh) to 24 s (60 atoms, 18 k-points) on 16 vCPUs (AMD EPYC), summing to 21 min.", "r²SCAN single point, 20 runs (36 atoms): from 15 s (2×2×2 k-mesh) to 25 s (12 k-points) on 4 vCPUs (AMD EPYC), summing to 7.3 min.", "r²SCAN DFPT permittivity and Born charges with their ground state (12 atoms, 96 k-points, further k-points of its own for the field's response): 19 s on 16 vCPUs (AMD EPYC).", "phono3py and FourPhonon, phonon Boltzmann transport with three-phonon scattering and randomly sampled four-phonon processes, after a fit of force constants to given forces (12 atoms, 630 three-phonon q-points): 3.6 min on 16 vCPUs (AMD EPYC).", "Together these used 7.2 vCPU-hours."]}}